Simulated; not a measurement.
{"formula": "CaPtBr5", "space_group": "C2/c", "property": "orbital make-up of the electronic states", "method": {"name": "r²SCAN+rVV10, with Löwdin's projections of the states", "program": "our DFT code", "known_error": "In our tests on 61 crystals, our DFT code and VASP agreed within 0.05 eV on a centre and 1 point on a share nine times in ten, but another choice of orbitals often changes a share by 10 to 60% of itself, and typically moves a centre by 0.1 eV, or by 0.3 for an early metal's d and 0.7 for a metal's p."}, "notes": ["Our DFT code projects the states on free atoms' orbitals, made orthogonal by Löwdin's method, and our own script averages over energy, so counts and shares are approximate.", "A shell's centre is the mean energy of the middle 80% of its filled states, over all its element's atoms, and its marks are the means around their 10% and 90% points. Its count includes its share of the bonds, so a formally empty shell has one too.", "Energies are from the Fermi level, and states are counted down to −12 eV, or −17 for Br 4p. A shell may have gaps between its marks, so its centre is a mean and needn't be a level. Weight in a distant band can pull a mark far out, and the centre too.", "Densities of states are of both spins, and are converged to about 5%, except beside narrow peaks and in dips. Those at the Fermi level are averaged over about 0.1 eV, so beside a steep edge they take in its tail.", "The rest of the states lies in shells that aren't named, such as most elements' outer s, or in no orbital, as between the atoms. Most metals' empty p shells aren't projected on, so their neighbours' counts and shares take in part of that weight.", "The empty d shell of Ca is projected on for the shares, and not for the counts.", "The d shell of Ca is wide enough to take in part of the neighbours' states, so its weight at the Fermi level can be too high.", "These states are calculated without spin–orbit coupling, which would split Br 4p and Pt 5d."], "caution": "Some of these results are doubtful; see the notes after them.", "values": {"filled_shells": {"Pt 5d": {"electrons_per_atom": 8.5, "centre_eV": -3.46, "lower_mark_eV": -5.4, "upper_mark_eV": -1.3}, "Br 4p": {"electrons_per_atom": 5.4, "centre_eV": -3.01, "lower_mark_eV": -5.3, "upper_mark_eV": -1.4}}, "states_at_the_fermi_level_per_eV_per_atom": 0.1, "mean_states_per_eV_per_atom_in_ranges_from_the_fermi_level": {"−1.5 to 0 eV": 0.43, "−0.3 to 0 eV": 0.055, "0 to 0.3 eV": 0.069, "0 to 1.5 eV": 0.22}, "shares_at_the_fermi_level_percent": {"Br 4p": 51, "Pt 5d": 42, "the rest": 6}, "states_at_the_fermi_level_per_eV_per_atom_of_its_element": {"Ca 3d": 0.003, "Pt 5d": 0.31, "Br 4p": 0.075}}, "structure": {"cell": {"a": 9.52, "b": 9.25, "c": 9.842, "beta": 110.17}, "sites": [["Ca", "4e", 0, 0.0598, 0.25], ["Pt", "4c", 0.25, 0.25, 0], ["Br", "4e", 0, 0.7488, 0.25], ["Br", "8f", 0.0795, 0.3208, 0.1266], ["Br", "8f", 0.2065, -0.0064, 0.0437]], "relaxed_in": "r²SCAN+rVV10", "starting_structure": "a calculated one from the Alexandria database"}, "ground_state": {"method": "r²SCAN+rVV10", "program": "our DFT code", "energy_above_hull_meV_per_atom": 44, "magnetic_order": "none"}, "notes_on_the_results": {"notes": ["Averaged over about 0.1 eV, the curve that gives the ranges' means has 0.014 at its own Fermi level, so the figures at the Fermi level depend much on how the states are smeared and sampled.", "Within 1.5 eV of the Fermi level the density of states, per eV and atom and averaged over about 0.1 eV, is highest (1.53) at the lower end of that range. Within 1.5 eV of the Fermi level it is lowest (0.014) at the Fermi level.", "The remaining notes are on the crystal's structure and ground state.", "The ground state's bands, in r²SCAN+rVV10, touch or overlap only slightly, and that functional can close a real gap."]}, "run_times": {"this_property": ["Our DFT code, r²SCAN+rVV10 single point with density of states, 2 runs (14 atoms, 144 k-points, 700-point k-mesh for the density of states): 51 to 65 s each on 16 vCPUs (Intel Xeon).", "Of these, the runs added for the analysis of the shells (methods run: r²SCAN+rVV10) used 14 vCPU-minutes.", "Of these, the runs added for the analysis of the Fermi level (methods run: r²SCAN+rVV10) used 17 vCPU-minutes.", "A calculation may also rest on runs that weren't added for it."]}}